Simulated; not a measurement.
{"formula": "Hf2MoPt", "space_group": "Fm-3m", "property": "Bader charges", "method": {"name": "r²SCAN, with Bader's analysis of the density", "program": "our DFT code", "known_error": "In our tests on over 100 crystals, our DFT code's and VASP's mean charges of an element differed by 0.01 e in the median, and by about 0.3 e at most, in perchlorates, where our DFT code's match a calculation with all the electrons."}, "notes": ["A Bader charge is not an oxidation state: in a salt it's usually smaller, and in an alloy it also counts how the atoms share the space.", "Our own script averages the atoms' charges, and gives any maximum of the density on a bond between two like atoms of a non-metal or metalloid to those atoms.", "Electrons between the atoms, as in an electride, count as an atom's unless the density has a maximum there.", "The values leave out spin–orbit coupling."], "structure": {"cell": {"a": 6.579}, "sites": [["Hf", "8c", 0.25, 0.25, 0.25], ["Mo", "4a", 0, 0, 0], ["Pt", "4b", 0.5, 0.5, 0.5]], "relaxed_in": "r²SCAN", "starting_structure": "a calculated one from the Alexandria database"}, "values": {"mean_charges_e": {"Hf": 1.5, "Mo": -0.86, "Pt": -2.14}, "mean_basin_volumes_Å3": {"Hf": 13.4, "Mo": 20.2, "Pt": 24.2}}, "ground_state": {"method": "r²SCAN", "program": "our DFT code", "energy_above_hull_meV_per_atom": 16, "magnetic_order": "none"}, "notes_on_the_results": {"notes": ["The remaining notes are on the crystal's structure and ground state.", "Another structure of this formula, one from OQMD in space group P4/mmm, lies 7 meV per atom below the crystal."]}, "run_times": {"this_property": ["Our DFT code, r²SCAN single point with Bader charges (4 atoms, 14×14×14 k-mesh): 19 s on 4 vCPUs (Intel Xeon)."]}}